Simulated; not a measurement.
{"formula": "CaPb2US6", "space_group": "P2_1/c", "property": "Bader charges", "method": {"name": "r²SCAN+rVV10, with Bader's analysis of the density", "program": "our DFT code", "known_error": "In our tests on over 100 crystals, our DFT code's and VASP's mean charges of an element differed by 0.01 e in the median, and by about 0.3 e at most, in perchlorates, where our DFT code's match a calculation with all the electrons."}, "notes": ["A Bader charge is not an oxidation state: in a salt it's usually smaller, and in an alloy it also counts how the atoms share the space.", "Our own script averages the atoms' charges, and gives any maximum of the density on a bond between two like atoms of a non-metal or metalloid to those atoms.", "The values leave out spin–orbit coupling.", "The remaining notes are on the crystal's structure and ground state.", "Without spin–orbit coupling, the gap in r²SCAN+rVV10 of a compound of Pb, Bi or Po can be far wider than the real one, as it is in PbTe and Bi₂Te₃.", "With spin–orbit coupling a gap in r²SCAN+rVV10 is usually too narrow, so it needn't be nearer the real one than the gap without."], "values": {"mean_charges_e": {"Ca": 1.52, "Pb": 1.14, "U": 2.2, "S": -1.0}, "mean_basin_volumes_Å3": {"Ca": 13.2, "Pb": 24.2, "U": 17.2, "S": 28.9}}, "structure": {"cell": {"a": 6.836, "b": 7.405, "c": 11.859, "beta": 122.83}, "sites": [["Ca", "2a", 0, 0, 0], ["Pb", "4e", 0.2117, 0.0722, 0.7336], ["U", "2d", 0.5, 0, 0.5], ["S", "4e", 0.1399, 0.1761, 0.4489], ["S", "4e", 0.2629, 0.7084, 0.4291], ["S", "4e", 0.3896, 0.0471, 0.2593]], "relaxed_in": "r²SCAN+rVV10", "starting_structure": "a calculated one from the Alexandria database"}, "ground_state": {"method": "r²SCAN+rVV10", "program": "our DFT code", "energy_above_hull_meV_per_atom": 69, "magnetic_order": "none"}, "run_times": {"this_property": ["Our DFT code, r²SCAN+rVV10 single point with Bader charges (20 atoms, 90 k-points): 36 s on 16 vCPUs (Intel Xeon)."]}}